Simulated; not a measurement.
{"formula": "Cu2Fe3Nb(PO4)6", "space_group": "P1", "property": "orbital make-up of the electronic states", "method": {"name": "r²SCAN+U (U = 3 eV on Cu and 2.5 eV on Fe), with Löwdin's projections of the states", "program": "our DFT code", "known_error": "In our tests on eleven compounds of Cr to Ni, VASP's U, which acts on other orbitals than our DFT code's, gave the d states 1 to 9 points more of the valence edge, in one made the lowest empty state another band's, and moved the d states' centre up by up to 0.4 eV and the anion's p down by up to 0.6 in the five where those were compared, while another choice of orbitals often changes a share by 10 to 60% of itself."}, "notes": ["Our DFT code projects the states on free atoms' orbitals, made orthogonal by Löwdin's method, and our own script averages over energy, so counts and shares are approximate.", "A shell's centre is the mean energy of the middle 80% of its filled states, over all its element's atoms, and its marks are the means around their 10% and 90% points. Its count includes its share of the bonds, so a formally empty shell has one too.", "What a shell has below the lowest energy that is counted, as in the 2s bands of N, O and F, is left out, so its count can be short.", "Energies are from the valence-band top, and states are counted down to −12 eV. A shell may have gaps between its marks, so its centre is a mean and needn't be a level. Weight in a distant band can pull a mark far out, and the centre too.", "The U lowers the filled states of the shell that it acts on and raises the empty ones, so these figures depend on its size.", "The shares of the highest filled and the lowest empty state are means over any states that are degenerate with them. Those within 0.3 eV can differ, since a flatter band nearby can outweigh that state.", "The rest of the states lies in shells that aren't named, such as most elements' outer s, or in no orbital, as between the atoms. Most metals' empty p shells aren't projected on, so their neighbours' counts and shares take in part of that weight.", "The remaining notes are on the crystal's structure and ground state.", "In our tests on ten oxides and oxychlorides of divalent Cu, the gap in r²SCAN with a U missed measured ones by 0.4 eV on average, and was from 1.0 too narrow to 0.4 too wide.", "r²SCAN+U can choose the wrong magnetic order, or give one to a crystal that really has none.", "Where Cu is beyond divalent, the gap and the moments can be false: r²SCAN with a U gave both to LaCuO₃, whose films are paramagnetic metals (Wang et al., arXiv:2504.07369, 2025).", "With a U, an order of the d orbitals can distort a crystal far more than it really does."], "caution": "The crystal's structure or ground state is in some doubt; see the notes after the results.", "structure": {"cell": {"a": 8.345, "b": 8.363, "c": 8.603, "alpha": 118.16, "beta": 92.19, "gamma": 118.26}, "sites": [["Cu", "1a", 0, 0, 0], ["Cu", "1a", 0.4913, 0.9805, 0.4847], ["Fe", "1a", 0.3524, 0.2696, 0.6357], ["Fe", "1a", 0.6343, 0.6912, 0.3359], ["Fe", "1a", 0.8497, 0.2736, 0.1362], ["Nb", "1a", 0.1345, 0.6926, 0.8382], ["P", "1a", 0.0377, 0.7755, 0.2388], ["P", "1a", 0.2524, 0.5004, 0.4479], ["P", "1a", 0.4405, 0.199, 0.9547], ["P", "1a", 0.558, 0.7694, 0.0222], ["P", "1a", 0.7312, 0.4487, 0.5112], ["P", "1a", 0.9471, 0.1759, 0.7332], ["O", "1a", 0.0069, 0.4142, 0.8043], ["O", "1a", 0.0589, 0.8159, 0.0754], ["O", "1a", 0.0948, 0.3227, 0.2573], ["O", "1a", 0.104, 0.1527, 0.6682], ["O", "1a", 0.1785, 0.6128, 0.6027], ["O", "1a", 0.2325, 0.0091, 0.9263], ["O", "1a", 0.2339, 0.944, 0.399], ["O", "1a", 0.3234, 0.3973, 0.5092], ["O", "1a", 0.3866, 0.7807, 0.9564], ["O", "1a", 0.411, 0.6896, 0.4398], ["O", "1a", 0.4319, 0.1579, 0.7613], ["O", "1a", 0.4612, 0.4068, 0.1019], ["O", "1a", 0.5225, 0.5549, 0.872], ["O", "1a", 0.5537, 0.8062, 0.2123], ["O", "1a", 0.5726, 0.2723, 0.5333], ["O", "1a", 0.5933, 0.1722, 0.0155], ["O", "1a", 0.6707, 0.5698, 0.4659], ["O", "1a", 0.7519, 0.0216, 0.5753], ["O", "1a", 0.7536, 0.9538, 0.0444], ["O", "1a", 0.8095, 0.3405, 0.3726], ["O", "1a", 0.8791, 0.8034, 0.2954], ["O", "1a", 0.8901, 0.6263, 0.7104], ["O", "1a", 0.9341, 0.1483, 0.8976], ["O", "1a", 0.991, 0.549, 0.1627]], "relaxed_in": "r²SCAN+U (U = 3 eV on Cu and 2.5 eV on Fe)", "starting_structure": "a calculated one from the Materials Project"}, "values": {"filled_shells": {"Cu 3d": {"electrons_per_atom": 9.2, "centre_eV": -3.69, "lower_mark_eV": -5.8, "upper_mark_eV": -1.8}, "Fe 3d": {"electrons_per_atom": 5.6, "centre_eV": -5.68, "lower_mark_eV": -7.7, "upper_mark_eV": -1.8}, "Nb 4d": {"electrons_per_atom": 2.5, "centre_eV": -5.04, "lower_mark_eV": -8.5, "upper_mark_eV": -1.7}, "P 3p": {"electrons_per_atom": 1.0, "centre_eV": -5.28, "lower_mark_eV": -7.3, "upper_mark_eV": -2.3}, "O 2p": {"electrons_per_atom": 5.1, "centre_eV": -3.09, "lower_mark_eV": -7.1, "upper_mark_eV": -0.6}}, "shares_within_0.3_eV_of_the_valence_band_top_percent": {"O 2p": 92, "Fe 3d": 4, "Cu 3d": 2, "the rest": 2}, "shares_within_0.3_eV_of_the_conduction_band_bottom_percent": {"Cu 3d": 72, "O 2p": 20, "P 3p": 1, "Nb 4d": 1, "Fe 3d": 1, "the rest": 5}, "shares_of_the_highest_filled_state_percent": {"O 2p": 85, "Fe 3d": 7, "Cu 3d": 6, "the rest": 2}, "shares_of_the_lowest_empty_state_percent": {"Cu 3d": 72, "O 2p": 19, "Nb 4d": 1, "Fe 3d": 1, "P 3p": 1, "the rest": 5}, "other_spins_edge_below_the_valence_band_top_eV": 0.06, "other_spins_edge_above_the_conduction_band_bottom_eV": 0.43, "top_and_bottom_have_opposite_spins": true}, "ground_state": {"method": "r²SCAN+U", "program": "our DFT code", "energy_above_hull_meV_per_atom": 41, "magnetic_order": "ferrimagnetic"}, "notes_on_the_results": {"notes": ["The remaining notes are on the crystal's structure and ground state.", "The crystal's relaxation began in space group R3 with 36 atoms in the primitive cell, and didn't keep that symmetry.", "The electrons with a U may settle in several states, and this is the lowest that a search found in this cell."]}, "run_times": {"this_property": ["Our DFT code, r²SCAN+U single point with density of states (36 atoms, 4×4×4 k-mesh, 576-point k-mesh for the density of states, spin-polarised): 13 min on 16 vCPUs (AMD EPYC)."]}}